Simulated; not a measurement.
{"formula": "SrBiO3", "space_group": "R-3c", "property": "Bader charges", "method": {"name": "r²SCAN, with Bader's analysis of the density", "program": "our DFT code", "known_error": "In our tests on over 100 crystals, our DFT code's and VASP's mean charges of an element differed by 0.01 e in the median, and by about 0.3 e at most, in perchlorates, where our DFT code's match a calculation with all the electrons."}, "notes": ["A Bader charge is not an oxidation state: in a salt it's usually smaller, and in an alloy it also counts how the atoms share the space.", "Our own script averages the atoms' charges, and gives any maximum of the density on a bond between two like atoms of a non-metal or metalloid to those atoms.", "Electrons between the atoms, as in an electride, count as an atom's unless the density has a maximum there.", "The values leave out spin–orbit coupling."], "caution": "The crystal's structure or ground state is in some doubt; see the notes after the results.", "structure": {"cell": {"a": 6.078, "c": 14.659}, "sites": [["Sr", "6a", 0, 0, 0.25], ["Bi", "6b", 0, 0, 0], ["O", "18e", 0.4115, 0, 0.25]], "relaxed_in": "r²SCAN", "starting_structure": "a calculated one from the Open Quantum Materials Database"}, "values": {"mean_charges_e": {"Sr": 1.64, "Bi": 2.22, "O": -1.29}, "mean_basin_volumes_Å3": {"Sr": 17.7, "Bi": 14.6, "O": 15.3}}, "ground_state": {"method": "r²SCAN", "program": "our DFT code", "energy_above_hull_meV_per_atom": 48, "magnetic_order": "none"}, "notes_on_the_results": {"notes": ["The remaining notes are on the crystal's structure and ground state.", "The crystal lies 48 meV per atom above another structure of this formula, a measured one (COD 1008815) in space group P2_1/c.", "By the formula's charges, its Bi has a partly filled s shell, so in the real crystal those ions may split into two valences and open a gap. In our tests BaBiO₃, SrBiO₃ and BiO₂ were metals with one Bi site, but had gaps in lower forms with two."]}, "run_times": {"this_property": ["Our DFT code, r²SCAN single point with Bader charges (10 atoms, 8×8×8 k-mesh): 18 s on 4 vCPUs (AMD EPYC)."]}}